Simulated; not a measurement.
{"material": "amorphous Mg₀.₈Si₀.₂O₀.₈₇N₀.₂₂ on GaN", "family": "amorphous insulators on GaN and silicon carbide", "design": {"channel": "GaN", "host": "Mg", "guest": "Si", "share": 0.2, "nitrogen": 0.2}, "what": "one periodic stack of amorphous Mg₀.₈Si₀.₂O₀.₈₇N₀.₂₂ and GaN(0001), with two interfaces", "formula": "Ga120Mg53H18N136O64Si13", "method": "Quenched from the melt with the learned potential PET-MAD, and partly relaxed in r²SCAN with the channel's inner planes held. The barriers use this stack's line-up, HSE06 edges for the channel, and dielectric-dependent PBE0 edges for the vibrating glass. The channel is two mirrored halves, whose backs are capped with hydrogen and face each other across a gap.", "check_against_measurements": {"summary": "Barriers for holes were compared with 18 photoemission values from three groups, mostly of simple oxides on GaN. A change of insulator within one group's values was 0.63 eV off, against 1.03 eV for predicting no change, but among the metal oxides alone it was hardly better than predicting no change. Barriers for electrons failed the same check (1.6 eV off, no better than no change), and oxynitrides, the interface's own dipole and the other properties are unchecked.", "properties": {"barrier for holes": {"bar": "missed, with an error in a change of 0.63 eV, where 0.5 was allowed and predicting no change gives 1.03", "least_change_taken_as_resolved": "0.65 eV"}}, "failed": {"barrier for electrons": "an error in a change of 1.63 eV, against a bar of 0.50 and 1.60 for predicting no change"}}, "known_limit": "Against 12 measured cases on GaN and SiC, ten of this method's conduction edges were within about 0.8 eV, as often high as low. MgO's was about 3 eV too low, and that of an oxide of Al and Ti 1.5 eV too high. So a change in the barrier for electrons between insulators was no better than predicting none.", "caveats": ["By our own rule, a cell is partly crystallised if its cations' strongest Bragg peak is over half a perfect crystal's. Glassy ones have 0.15 to 0.4 of it, and some lie between.", "The hybrid's gaps of these glasses can miss those of real films by about 2 eV either way. Silica's is 9.9 eV against a measured 8.9 (Afanas'ev and Stesmans, 2000), and MgO's barriers on GaN are 2.3 eV for holes and 0.1 for electrons, against a measured 1.2 and 2.8 (Supardan and colleagues, 2019)."], "why_null": "On GaN, this method put the conduction edge about 3 eV too low for MgO, and 1.5 eV too high for an oxide of Al and Ti, so it gives no barrier for electrons for insulators like those.", "against_photoemission": "This very pair wasn't compared. In the check's MgO on GaN, the insulator's conduction edge over the channel's valence edge is 2.91 eV below one group's measured value, and the barrier for holes is 1.12 eV above one group's measured value. Nitrogen moves the valence edge, and this design may miss by another amount.", "quench_ps": 13.8, "partly_crystallised": false, "strongest_bragg_peak_of_the_cations": 0.385, "barriers_ev": {"electrons": null, "holes": 0.598}, "r2scan_gap_at_one_k_point_ev": 0.107, "largest_force_left_ev_angstrom": 0.108, "structure_from_learned_potential": {"lattice_angstrom": [[9.567, 5.524, 0.0], [-9.567, 5.524, 0.0], [0.0, 0.0, 47.49]], "sites_fractional": [["Ga", 0.0038, 0.4986, 0.589], ["Ga", 0.1745, 0.8378, 0.5894], ["Ga", 0.0023, 0.998, 0.5904], ["Ga", 0.1717, 0.3324, 0.5939], ["Ga", 0.3352, 0.6662, 0.5824], ["Ga", 0.3358, 0.1657, 0.5898], ["Ga", 0.5055, 0.5005, 0.5891], ["Ga", 0.6716, 0.8379, 0.5896], ["Ga", 0.5015, 0.9983, 0.5923], ["Ga", 0.6698, 0.3334, 0.5881], ["Ga", 0.8318, 0.6622, 0.5879], ["Ga", 0.8441, 0.1706, 0.5902], ["N", 0.1689, 0.6689, 0.5769], ["N", 0.3393, 0.0019, 0.5765], ["N", 0.1694, 0.1674, 0.5782], ["N", 0.3357, 0.4979, 0.5783], ["N", 0.5015, 0.8345, 0.5767], ["N", 0.5014, 0.3319, 0.5767], ["N", 0.6681, 0.6691, 0.5766], ["N", 0.8401, 0.0041, 0.5769], ["N", 0.672, 0.1646, 0.5791], ["N", 0.8376, 0.4986, 0.5761], ["N", 0.0025, 0.8304, 0.5779], ["N", 0.0085, 0.3335, 0.577], ["Ga", 0.1651, 0.6671, 0.5346], ["Ga", 0.3345, 0.0007, 0.5355], ["Ga", 0.1669, 0.167, 0.5364], ["Ga", 0.3329, 0.497, 0.5352], ["Ga", 0.5021, 0.8358, 0.5349], ["Ga", 0.4996, 0.3324, 0.5353], ["Ga", 0.6667, 0.6673, 0.5353], ["Ga", 0.8348, 0.0011, 0.5356], ["Ga", 0.6674, 0.1659, 0.5362], ["Ga", 0.8339, 0.4997, 0.535], ["Ga", 0.0004, 0.8336, 0.5357], ["Ga", 0.0012, 0.3326, 0.5358], ["N", 0.0, 0.5, 0.5226], ["N", 0.1667, 0.8333, 0.5226], ["N", 0.0, 0.0, 0.5226], ["N", 0.1667, 0.3333, 0.5226], ["N", 0.3333, 0.6667, 0.5226], ["N", 0.3333, 0.1667, 0.5226], ["N", 0.5, 0.5, 0.5226], ["N", 0.6667, 0.8333, 0.5226], ["N", 0.5, 0.0, 0.5226], ["N", 0.6667, 0.3333, 0.5226], ["N", 0.8333, 0.6667, 0.5226], ["N", 0.8333, 0.1667, 0.5226], ["Ga", 0.0, 0.5, 0.4814], ["Ga", 0.1667, 0.8333, 0.4814], ["Ga", 0.0, 0.0, 0.4814], ["Ga", 0.1667, 0.3333, 0.4814], ["Ga", 0.3333, 0.6667, 0.4814], ["Ga", 0.3333, 0.1667, 0.4814], ["Ga", 0.5, 0.5, 0.4814], ["Ga", 0.6667, 0.8333, 0.4814], ["Ga", 0.5, 0.0, 0.4814], ["Ga", 0.6667, 0.3333, 0.4814], ["Ga", 0.8333, 0.6667, 0.4814], ["Ga", 0.8333, 0.1667, 0.4814], ["N", 0.1667, 0.6667, 0.468], ["N", 0.3333, 1.0, 0.468], ["N", 0.1667, 0.1667, 0.468], ["N", 0.3333, 0.5, 0.468], ["N", 0.5, 0.8333, 0.468], ["N", 0.5, 0.3333, 0.468], ["N", 0.6667, 0.6667, 0.468], ["N", 0.8333, 1.0, 0.468], ["N", 0.6667, 0.1667, 0.468], ["N", 0.8333, 0.5, 0.468], ["N", 0.0, 0.8333, 0.468], ["N", 1.0, 0.3333, 0.468], ["Ga", 0.1667, 0.6667, 0.4267], ["Ga", 0.3333, 1.0, 0.4267], ["Ga", 0.1667, 0.1667, 0.4267], ["Ga", 0.3333, 0.5, 0.4267], ["Ga", 0.5, 0.8333, 0.4267], ["Ga", 0.5, 0.3333, 0.4267], ["Ga", 0.6667, 0.6667, 0.4267], ["Ga", 0.8333, 1.0, 0.4267], ["Ga", 0.6667, 0.1667, 0.4267], ["Ga", 0.8333, 0.5, 0.4267], ["Ga", 0.0, 0.8333, 0.4267], ["Ga", 1.0, 0.3333, 0.4267], ["N", 0.0, 0.5, 0.4133], ["N", 0.1667, 0.8333, 0.4133], ["N", 0.0, 0.0, 0.4133], ["N", 0.1667, 0.3333, 0.4133], ["N", 0.3333, 0.6667, 0.4133], ["N", 0.3333, 0.1667, 0.4133], ["N", 0.5, 0.5, 0.4133], ["N", 0.6667, 0.8333, 0.4133], ["N", 0.5, 0.0, 0.4133], ["N", 0.6667, 0.3333, 0.4133], ["N", 0.8333, 0.6667, 0.4133], ["N", 0.8333, 0.1667, 0.4133], ["Ga", 0.0, 0.5, 0.3721], ["Ga", 0.1667, 0.8333, 0.3721], ["Ga", 0.0, 0.0, 0.3721], ["Ga", 0.1667, 0.3333, 0.3721], ["Ga", 0.3333, 0.6667, 0.3721], ["Ga", 0.3333, 0.1667, 0.3721], ["Ga", 0.5, 0.5, 0.3721], ["Ga", 0.6667, 0.8333, 0.3721], ["Ga", 0.5, 0.0, 0.3721], ["Ga", 0.6667, 0.3333, 0.3721], ["Ga", 0.8333, 0.6667, 0.3721], ["Ga", 0.8333, 0.1667, 0.3721], ["N", 0.1667, 0.6667, 0.3586], ["N", 0.3333, 1.0, 0.3586], ["N", 0.1667, 0.1667, 0.3586], ["N", 0.3333, 0.5, 0.3586], ["N", 0.5, 0.8333, 0.3586], ["N", 0.5, 0.3333, 0.3586], ["N", 0.6667, 0.6667, 0.3586], ["N", 0.8333, 1.0, 0.3586], ["N", 0.6667, 0.1667, 0.3586], ["N", 0.8333, 0.5, 0.3586], ["N", 0.0, 0.8333, 0.3586], ["N", 1.0, 0.3333, 0.3586], ["H", 0.3333, 1.0, 0.3371], ["H", 0.1667, 0.1667, 0.3371], ["H", 0.3333, 0.5, 0.3371], ["H", 0.5, 0.8333, 0.3371], ["H", 0.6667, 0.6667, 0.3371], ["H", 0.6667, 0.1667, 0.3371], ["H", 0.8333, 0.5, 0.3371], ["H", 0.0, 0.8333, 0.3371], ["H", 1.0, 0.3333, 0.3371], ["Ga", 0.9945, 0.5046, 0.9992], ["Ga", 0.1643, 0.8379, 0.0017], ["Ga", 0.9941, 0.0004, 0.9985], ["Ga", 0.1668, 0.3336, 0.0019], ["Ga", 0.3271, 0.673, 0.0014], ["Ga", 0.3304, 0.1672, 0.0028], ["Ga", 0.4969, 0.4979, 0.0027], ["Ga", 0.6554, 0.8297, 0.9983], ["Ga", 0.5002, 0.0028, 0.0017], ["Ga", 0.6663, 0.3377, 0.9994], ["Ga", 0.8299, 0.6704, 0.0021], ["Ga", 0.8292, 0.1684, 0.9936], ["N", 0.1597, 0.6683, 0.014], ["N", 0.3322, 0.0024, 0.0142], ["N", 0.1616, 0.1652, 0.0138], ["N", 0.3308, 0.504, 0.0136], ["N", 0.4947, 0.8348, 0.0147], ["N", 0.4981, 0.3328, 0.0143], ["N", 0.6609, 0.6662, 0.0141], ["N", 0.827, 0.0025, 0.0111], ["N", 0.6699, 0.1711, 0.0123], ["N", 0.8309, 0.503, 0.014], ["N", 0.9978, 0.8378, 0.0141], ["N", 0.9968, 0.3341, 0.0104], ["Ga", 0.1655, 0.6665, 0.0551], ["Ga", 0.3336, 1.0, 0.0554], ["Ga", 0.1651, 0.1655, 0.0552], ["Ga", 0.3331, 0.5009, 0.0552], ["Ga", 0.5002, 0.8336, 0.0552], ["Ga", 0.5008, 0.3333, 0.0554], ["Ga", 0.6663, 0.6675, 0.0551], ["Ga", 0.8322, 0.001, 0.0531], ["Ga", 0.6686, 0.1676, 0.0539], ["Ga", 0.8331, 0.5002, 0.0549], ["Ga", 0.9998, 0.8344, 0.055], ["Ga", 0.9979, 0.3324, 0.0536], ["N", 0.0, 0.5, 0.0682], ["N", 0.1667, 0.8333, 0.0682], ["N", 0.0, 0.0, 0.0682], ["N", 0.1667, 0.3333, 0.0682], ["N", 0.3333, 0.6667, 0.0682], ["N", 0.3333, 0.1667, 0.0682], ["N", 0.5, 0.5, 0.0682], ["N", 0.6667, 0.8333, 0.0682], ["N", 0.5, 0.0, 0.0682], ["N", 0.6667, 0.3333, 0.0682], ["N", 0.8333, 0.6667, 0.0682], ["N", 0.8333, 0.1667, 0.0682], ["Ga", 0.0, 0.5, 0.1094], ["Ga", 0.1667, 0.8333, 0.1094], ["Ga", 0.0, 0.0, 0.1094], ["Ga", 0.1667, 0.3333, 0.1094], ["Ga", 0.3333, 0.6667, 0.1094], ["Ga", 0.3333, 0.1667, 0.1094], ["Ga", 0.5, 0.5, 0.1094], ["Ga", 0.6667, 0.8333, 0.1094], ["Ga", 0.5, 0.0, 0.1094], ["Ga", 0.6667, 0.3333, 0.1094], ["Ga", 0.8333, 0.6667, 0.1094], ["Ga", 0.8333, 0.1667, 0.1094], ["N", 0.1667, 0.6667, 0.1229], ["N", 0.3333, 1.0, 0.1229], ["N", 0.1667, 0.1667, 0.1229], ["N", 0.3333, 0.5, 0.1229], ["N", 0.5, 0.8333, 0.1229], ["N", 0.5, 0.3333, 0.1229], ["N", 0.6667, 0.6667, 0.1229], ["N", 0.8333, 1.0, 0.1229], ["N", 0.6667, 0.1667, 0.1229], ["N", 0.8333, 0.5, 0.1229], ["N", 0.0, 0.8333, 0.1229], ["N", 1.0, 0.3333, 0.1229], ["Ga", 0.1667, 0.6667, 0.1641], ["Ga", 0.3333, 1.0, 0.1641], ["Ga", 0.1667, 0.1667, 0.1641], ["Ga", 0.3333, 0.5, 0.1641], ["Ga", 0.5, 0.8333, 0.1641], ["Ga", 0.5, 0.3333, 0.1641], ["Ga", 0.6667, 0.6667, 0.1641], ["Ga", 0.8333, 1.0, 0.1641], ["Ga", 0.6667, 0.1667, 0.1641], ["Ga", 0.8333, 0.5, 0.1641], ["Ga", 0.0, 0.8333, 0.1641], ["Ga", 1.0, 0.3333, 0.1641], ["N", 0.0, 0.5, 0.1775], ["N", 0.1667, 0.8333, 0.1775], ["N", 0.0, 0.0, 0.1775], ["N", 0.1667, 0.3333, 0.1775], ["N", 0.3333, 0.6667, 0.1775], ["N", 0.3333, 0.1667, 0.1775], ["N", 0.5, 0.5, 0.1775], ["N", 0.6667, 0.8333, 0.1775], ["N", 0.5, 0.0, 0.1775], ["N", 0.6667, 0.3333, 0.1775], ["N", 0.8333, 0.6667, 0.1775], ["N", 0.8333, 0.1667, 0.1775], ["Ga", 0.0, 0.5, 0.2188], ["Ga", 0.1667, 0.8333, 0.2188], ["Ga", 0.0, 0.0, 0.2188], ["Ga", 0.1667, 0.3333, 0.2188], ["Ga", 0.3333, 0.6667, 0.2188], ["Ga", 0.3333, 0.1667, 0.2188], ["Ga", 0.5, 0.5, 0.2188], ["Ga", 0.6667, 0.8333, 0.2188], ["Ga", 0.5, 0.0, 0.2188], ["Ga", 0.6667, 0.3333, 0.2188], ["Ga", 0.8333, 0.6667, 0.2188], ["Ga", 0.8333, 0.1667, 0.2188], ["N", 0.1667, 0.6667, 0.2322], ["N", 0.3333, 1.0, 0.2322], ["N", 0.1667, 0.1667, 0.2322], ["N", 0.3333, 0.5, 0.2322], ["N", 0.5, 0.8333, 0.2322], ["N", 0.5, 0.3333, 0.2322], ["N", 0.6667, 0.6667, 0.2322], ["N", 0.8333, 1.0, 0.2322], ["N", 0.6667, 0.1667, 0.2322], ["N", 0.8333, 0.5, 0.2322], ["N", 0.0, 0.8333, 0.2322], ["N", 1.0, 0.3333, 0.2322], ["H", 0.3333, 1.0, 0.2537], ["H", 0.1667, 0.1667, 0.2537], ["H", 0.3333, 0.5, 0.2537], ["H", 0.5, 0.8333, 0.2537], ["H", 0.6667, 0.6667, 0.2537], ["H", 0.6667, 0.1667, 0.2537], ["H", 0.8333, 0.5, 0.2537], ["H", 0.0, 0.8333, 0.2537], ["H", 1.0, 0.3333, 0.2537], ["O", 0.691, 0.5572, 0.9138], ["O", 0.9385, 0.0071, 0.8431], ["N", 0.5144, 0.3, 0.7287], ["Mg", 0.2657, 0.9734, 0.7936], ["Mg", 0.3799, 0.4713, 0.6567], ["O", 0.1896, 0.3299, 0.9609], ["Mg", 0.0452, 0.1306, 0.723], ["O", 0.9466, 0.937, 0.7404], ["O", 0.1321, 0.0245, 0.7909], ["Mg", 0.2465, 0.2153, 0.7803], ["Si", 0.0337, 0.3616, 0.6432], ["Si", 0.6159, 0.8178, 0.8933], ["O", 0.6781, 0.1646, 0.6861], ["N", 0.4422, 0.1856, 0.7874], ["O", 0.7494, 0.162, 0.8363], ["O", 0.0295, 0.4891, 0.6267], ["O", 0.2106, 0.1678, 0.8654], ["Mg", 0.1428, 0.8102, 0.888], ["Mg", 0.0005, 0.8307, 0.9473], ["Si", 0.3246, 0.7114, 0.7943], ["Mg", 0.6735, 0.9045, 0.7794], ["Mg", 0.0767, 0.5511, 0.7449], ["O", 0.6626, 0.209, 0.7542], ["O", 0.6739, 0.3489, 0.9611], ["O", 0.8977, 0.1847, 0.7243], ["Si", 0.6331, 0.4749, 0.8453], ["Mg", 0.9909, 0.8006, 0.6436], ["O", 0.7429, 0.9038, 0.6834], ["Mg", 0.4446, 0.6307, 0.8373], ["Mg", 0.481, 0.8556, 0.9413], ["Mg", 0.7163, 0.0261, 0.7105], ["Mg", 0.3939, 0.1906, 0.8831], ["Si", 0.4558, 0.9894, 0.8936], ["Mg", 0.4988, 0.1467, 0.6998], ["N", 0.4501, 0.0398, 0.8591], ["Mg", 0.4304, 0.6137, 0.9489], ["Mg", 0.6906, 0.6901, 0.9402], ["Si", 0.3255, 0.3164, 0.9502], ["Si", 0.8184, 0.3268, 0.8474], ["Mg", 0.8699, 0.3079, 0.6997], ["Mg", 0.302, 0.3361, 0.8397], ["O", 0.4763, 0.1265, 0.9132], ["Si", 0.3367, 0.0023, 0.6419], ["Mg", 0.3363, 0.0146, 0.9451], ["Mg", 0.603, 0.7057, 0.6975], ["Mg", 0.1202, 0.4353, 0.7977], ["O", 0.8103, 0.6342, 0.6274], ["Mg", 0.5006, 0.4956, 0.8979], ["O", 0.033, 0.4091, 0.6758], ["O", 0.171, 0.853, 0.9621], ["O", 0.3166, 0.6831, 0.962], ["O", 0.4944, 0.0121, 0.9627], ["Mg", 0.8097, 0.5184, 0.9426], ["O", 0.7755, 0.8072, 0.7918], ["O", 0.9591, 0.4174, 0.7728], ["Mg", 0.1522, 0.1408, 0.6494], ["Mg", 0.9862, 0.5035, 0.896], ["O", 0.3342, 0.0199, 0.676], ["O", 0.755, 0.5316, 0.7724], ["O", 0.399, 0.0296, 0.7347], ["Mg", 0.8027, 0.7222, 0.7575], ["Mg", 0.8438, 0.2194, 0.7621], ["O", 0.9925, 0.9786, 0.6297], ["O", 0.8949, 0.4842, 0.7158], ["O", 0.6741, 0.3508, 0.6279], ["O", 0.6611, 0.486, 0.673], ["O", 0.612, 0.8075, 0.8561], ["O", 0.0335, 0.6683, 0.817], ["N", 0.1724, 0.3347, 0.6354], ["Mg", 0.16, 0.6874, 0.9435], ["Mg", 0.8906, 0.8663, 0.7024], ["O", 0.325, 0.1783, 0.9621], ["O", 0.4613, 0.4651, 0.9618], ["O", 0.1669, 0.2944, 0.8083], ["O", 0.4371, 0.6623, 0.6679], ["O", 0.2523, 0.5857, 0.7694], ["Mg", 0.8155, 0.5936, 0.697], ["O", 0.9959, 0.5128, 0.9595], ["O", 0.5213, 0.4875, 0.8223], ["O", 0.832, 0.6798, 0.9632], ["Mg", 0.1608, 0.9443, 0.6978], ["N", 0.2581, 0.6296, 0.8245], ["O", 0.981, 0.9844, 0.9596], ["N", 0.3179, 0.848, 0.9099], ["N", 0.6126, 0.976, 0.8977], ["O", 0.1245, 0.4596, 0.9115], ["Si", 0.3942, 0.3575, 0.7303], ["O", 0.3342, 0.3226, 0.916], ["Mg", 0.527, 0.8445, 0.6506], ["O", 0.2347, 0.2328, 0.738], ["O", 0.7465, 0.6362, 0.8541], ["Mg", 0.7339, 0.4075, 0.7418], ["Mg", 0.0607, 0.6121, 0.6873], ["Mg", 0.812, 0.9779, 0.9466], ["Mg", 0.2874, 0.6223, 0.8903], ["Mg", 0.8401, 0.7106, 0.8915], ["O", 0.2068, 0.6744, 0.7159], ["Si", 0.6705, 0.4909, 0.64], ["O", 0.7381, 0.6815, 0.719], ["O", 0.3187, 0.1358, 0.6297], ["Si", 0.0413, 0.0502, 0.871], ["N", 0.7105, 0.3845, 0.8317], ["N", 0.481, 0.6737, 0.9076], ["O", 0.3216, 0.4794, 0.8664], ["Mg", 0.8277, 0.1595, 0.9025], ["Mg", 0.1809, 0.329, 0.8934], ["O", 0.319, 0.842, 0.7806], ["N", 0.6235, 0.8056, 0.9595], ["N", 0.5865, 0.8905, 0.74], ["Si", 0.097, 0.5933, 0.8364], ["N", 0.4865, 0.001, 0.6327], ["Mg", 0.7854, 0.8099, 0.8333], ["Mg", 0.6761, 0.1841, 0.6452], ["Si", 0.4964, 0.172, 0.7542], ["N", 0.998, 0.7591, 0.6839], ["O", 0.3862, 0.4525, 0.7038], ["O", 0.4348, 0.4434, 0.761], ["O", 0.5254, 0.4867, 0.6284], ["O", 0.8518, 0.0865, 0.7872], ["Mg", 0.9521, 0.979, 0.7805], ["Mg", 0.5617, 0.42, 0.7867], ["Mg", 0.4492, 0.6197, 0.7618], ["O", 0.6763, 0.8781, 0.6263], ["O", 0.0726, 0.0591, 0.6865], ["Mg", 0.5434, 0.178, 0.8254], ["O", 0.7675, 0.843, 0.9053], ["O", 0.0329, 0.9071, 0.8835], ["O", 0.8283, 0.326, 0.8823], ["O", 0.1209, 0.6408, 0.8695], ["Mg", 0.8749, 0.5035, 0.7999], ["O", 0.515, 0.3754, 0.8682], ["Mg", 0.6092, 0.9899, 0.8535], ["Mg", 0.3773, 0.8432, 0.7391], ["Mg", 0.6428, 0.1799, 0.9447], ["O", 0.876, 0.2055, 0.6342], ["Mg", 0.9469, 0.1736, 0.823], ["O", 0.9967, 0.1473, 0.8906], ["Mg", 0.3358, 0.6126, 0.7041], ["Mg", 0.8397, 0.9922, 0.6483], ["N", 0.8329, 0.1752, 0.9491], ["N", 0.9825, 0.4119, 0.833], ["Mg", 0.0305, 0.3588, 0.9476], ["N", 0.4976, 0.7474, 0.7285], ["O", 0.1913, 0.8615, 0.6295], ["O", 0.9858, 0.6729, 0.9144], ["O", 0.4889, 0.7428, 0.796]]}, "structure_after_r2scan": {"lattice_angstrom": [[9.567, 5.524, 0.0], [-9.567, 5.524, 0.0], [0.0, 0.0, 47.49]], "sites_fractional": [["Ga", 0.0051, 0.5007, 0.589], ["Ga", 0.1745, 0.8339, 0.59], ["Ga", 0.0004, 0.9962, 0.5914], ["Ga", 0.1695, 0.3324, 0.5927], ["Ga", 0.3385, 0.6659, 0.5965], ["Ga", 0.3343, 0.1646, 0.5902], ["Ga", 0.504, 0.4993, 0.5883], ["Ga", 0.6662, 0.8367, 0.59], ["Ga", 0.5, 0.9961, 0.5918], ["Ga", 0.6694, 0.3329, 0.5885], ["Ga", 0.8304, 0.6614, 0.5888], ["Ga", 0.8418, 0.1697, 0.5908], ["N", 0.172, 0.6677, 0.5777], ["N", 0.3366, 0.0012, 0.5765], ["N", 0.167, 0.1643, 0.5783], ["N", 0.335, 0.4957, 0.5777], ["N", 0.5001, 0.834, 0.5765], ["N", 0.5009, 0.3298, 0.5765], ["N", 0.6686, 0.6692, 0.5766], ["N", 0.8388, 0.0029, 0.5775], ["N", 0.6716, 0.1654, 0.5786], ["N", 0.8362, 0.4986, 0.5762], ["N", 0.0017, 0.8294, 0.5784], ["N", 0.0048, 0.3323, 0.5767], ["Ga", 0.1689, 0.6673, 0.5367], ["Ga", 0.3342, 0.0002, 0.5359], ["Ga", 0.1667, 0.1672, 0.5367], ["Ga", 0.3326, 0.5002, 0.5368], ["Ga", 0.4987, 0.8326, 0.5364], ["Ga", 0.4993, 0.3325, 0.5356], ["Ga", 0.6666, 0.6676, 0.5356], ["Ga", 0.8339, 0.0005, 0.5363], ["Ga", 0.667, 0.1652, 0.5365], ["Ga", 0.8343, 0.5, 0.5354], ["Ga", 0.0008, 0.8332, 0.5364], ["Ga", 0.001, 0.3328, 0.536], ["N", 0.0, 0.5, 0.5226], ["N", 0.1667, 0.8333, 0.5226], ["N", 0.0, 0.0, 0.5226], ["N", 0.1667, 0.3333, 0.5226], ["N", 0.3333, 0.6667, 0.5226], ["N", 0.3333, 0.1667, 0.5226], ["N", 0.5, 0.5, 0.5226], ["N", 0.6667, 0.8333, 0.5226], ["N", 0.5, 0.0, 0.5226], ["N", 0.6667, 0.3333, 0.5226], ["N", 0.8333, 0.6667, 0.5226], ["N", 0.8333, 0.1667, 0.5226], ["Ga", 0.0, 0.5, 0.4814], ["Ga", 0.1667, 0.8333, 0.4814], ["Ga", 0.0, 0.0, 0.4814], ["Ga", 0.1667, 0.3333, 0.4814], ["Ga", 0.3333, 0.6667, 0.4814], ["Ga", 0.3333, 0.1667, 0.4814], ["Ga", 0.5, 0.5, 0.4814], ["Ga", 0.6667, 0.8333, 0.4814], ["Ga", 0.5, 0.0, 0.4814], ["Ga", 0.6667, 0.3333, 0.4814], ["Ga", 0.8333, 0.6667, 0.4814], ["Ga", 0.8333, 0.1667, 0.4814], ["N", 0.1667, 0.6667, 0.468], ["N", 0.3333, 1.0, 0.468], ["N", 0.1667, 0.1667, 0.468], ["N", 0.3333, 0.5, 0.468], ["N", 0.5, 0.8333, 0.468], ["N", 0.5, 0.3333, 0.468], ["N", 0.6667, 0.6667, 0.468], ["N", 0.8333, 1.0, 0.468], ["N", 0.6667, 0.1667, 0.468], ["N", 0.8333, 0.5, 0.468], ["N", 0.0, 0.8333, 0.468], ["N", 1.0, 0.3333, 0.468], ["Ga", 0.1667, 0.6667, 0.4267], ["Ga", 0.3333, 1.0, 0.4267], ["Ga", 0.1667, 0.1667, 0.4267], ["Ga", 0.3333, 0.5, 0.4267], ["Ga", 0.5, 0.8333, 0.4267], ["Ga", 0.5, 0.3333, 0.4267], ["Ga", 0.6667, 0.6667, 0.4267], ["Ga", 0.8333, 1.0, 0.4267], ["Ga", 0.6667, 0.1667, 0.4267], ["Ga", 0.8333, 0.5, 0.4267], ["Ga", 0.0, 0.8333, 0.4267], ["Ga", 1.0, 0.3333, 0.4267], ["N", 0.0, 0.5, 0.4133], ["N", 0.1667, 0.8333, 0.4133], ["N", 0.0, 0.0, 0.4133], ["N", 0.1667, 0.3333, 0.4133], ["N", 0.3333, 0.6667, 0.4133], ["N", 0.3333, 0.1667, 0.4133], ["N", 0.5, 0.5, 0.4133], ["N", 0.6667, 0.8333, 0.4133], ["N", 0.5, 0.0, 0.4133], ["N", 0.6667, 0.3333, 0.4133], ["N", 0.8333, 0.6667, 0.4133], ["N", 0.8333, 0.1667, 0.4133], ["Ga", 0.0, 0.5, 0.3721], ["Ga", 0.1667, 0.8333, 0.3721], ["Ga", 0.0, 0.0, 0.3721], ["Ga", 0.1667, 0.3333, 0.3721], ["Ga", 0.3333, 0.6667, 0.3721], ["Ga", 0.3333, 0.1667, 0.3721], ["Ga", 0.5, 0.5, 0.3721], ["Ga", 0.6667, 0.8333, 0.3721], ["Ga", 0.5, 0.0, 0.3721], ["Ga", 0.6667, 0.3333, 0.3721], ["Ga", 0.8333, 0.6667, 0.3721], ["Ga", 0.8333, 0.1667, 0.3721], ["N", 0.1667, 0.6667, 0.3586], ["N", 0.3333, 1.0, 0.3586], ["N", 0.1667, 0.1667, 0.3586], ["N", 0.3333, 0.5, 0.3586], ["N", 0.5, 0.8333, 0.3586], ["N", 0.5, 0.3333, 0.3586], ["N", 0.6667, 0.6667, 0.3586], ["N", 0.8333, 1.0, 0.3586], ["N", 0.6667, 0.1667, 0.3586], ["N", 0.8333, 0.5, 0.3586], ["N", 0.0, 0.8333, 0.3586], ["N", 1.0, 0.3333, 0.3586], ["H", 0.3333, 1.0, 0.3371], ["H", 0.1667, 0.1667, 0.3371], ["H", 0.3333, 0.5, 0.3371], ["H", 0.5, 0.8333, 0.3371], ["H", 0.6667, 0.6667, 0.3371], ["H", 0.6667, 0.1667, 0.3371], ["H", 0.8333, 0.5, 0.3371], ["H", 0.0, 0.8333, 0.3371], ["H", 1.0, 0.3333, 0.3371], ["Ga", 0.9957, 0.5031, 0.9992], ["Ga", 0.1635, 0.8365, 0.0014], ["Ga", 0.9943, 0.9993, 0.9985], ["Ga", 0.1673, 0.3329, 0.0019], ["Ga", 0.3279, 0.6729, 0.0016], ["Ga", 0.3308, 0.1657, 0.0029], ["Ga", 0.4977, 0.4972, 0.0028], ["Ga", 0.656, 0.8288, 0.9986], ["Ga", 0.501, 0.0021, 0.002], ["Ga", 0.6676, 0.3373, 0.9996], ["Ga", 0.8321, 0.6703, 0.0015], ["Ga", 0.8288, 0.1663, 0.9932], ["N", 0.1602, 0.668, 0.0141], ["N", 0.3321, 0.0011, 0.0143], ["N", 0.1625, 0.1647, 0.0139], ["N", 0.3316, 0.5035, 0.0137], ["N", 0.4952, 0.8343, 0.015], ["N", 0.4986, 0.3318, 0.0144], ["N", 0.6626, 0.6648, 0.0141], ["N", 0.8277, 0.0017, 0.0115], ["N", 0.6705, 0.1708, 0.0126], ["N", 0.8323, 0.503, 0.0139], ["N", 0.9983, 0.8373, 0.0142], ["N", 0.9974, 0.3327, 0.0108], ["Ga", 0.1654, 0.6665, 0.055], ["Ga", 0.3334, 0.9997, 0.0553], ["Ga", 0.165, 0.1653, 0.055], ["Ga", 0.3331, 0.5009, 0.0551], ["Ga", 0.5002, 0.8336, 0.0552], ["Ga", 0.5009, 0.3332, 0.0553], ["Ga", 0.6668, 0.6674, 0.0549], ["Ga", 0.8323, 0.0011, 0.0531], ["Ga", 0.6688, 0.1677, 0.0539], ["Ga", 0.8334, 0.5005, 0.0547], ["Ga", 0.9997, 0.8343, 0.0549], ["Ga", 0.9978, 0.3322, 0.0535], ["N", 0.0, 0.5, 0.0682], ["N", 0.1667, 0.8333, 0.0682], ["N", 0.0, 0.0, 0.0682], ["N", 0.1667, 0.3333, 0.0682], ["N", 0.3333, 0.6667, 0.0682], ["N", 0.3333, 0.1667, 0.0682], ["N", 0.5, 0.5, 0.0682], ["N", 0.6667, 0.8333, 0.0682], ["N", 0.5, 0.0, 0.0682], ["N", 0.6667, 0.3333, 0.0682], ["N", 0.8333, 0.6667, 0.0682], ["N", 0.8333, 0.1667, 0.0682], ["Ga", 0.0, 0.5, 0.1094], ["Ga", 0.1667, 0.8333, 0.1094], ["Ga", 0.0, 0.0, 0.1094], ["Ga", 0.1667, 0.3333, 0.1094], ["Ga", 0.3333, 0.6667, 0.1094], ["Ga", 0.3333, 0.1667, 0.1094], ["Ga", 0.5, 0.5, 0.1094], ["Ga", 0.6667, 0.8333, 0.1094], ["Ga", 0.5, 0.0, 0.1094], ["Ga", 0.6667, 0.3333, 0.1094], ["Ga", 0.8333, 0.6667, 0.1094], ["Ga", 0.8333, 0.1667, 0.1094], ["N", 0.1667, 0.6667, 0.1229], ["N", 0.3333, 1.0, 0.1229], ["N", 0.1667, 0.1667, 0.1229], ["N", 0.3333, 0.5, 0.1229], ["N", 0.5, 0.8333, 0.1229], ["N", 0.5, 0.3333, 0.1229], ["N", 0.6667, 0.6667, 0.1229], ["N", 0.8333, 1.0, 0.1229], ["N", 0.6667, 0.1667, 0.1229], ["N", 0.8333, 0.5, 0.1229], ["N", 0.0, 0.8333, 0.1229], ["N", 1.0, 0.3333, 0.1229], ["Ga", 0.1667, 0.6667, 0.1641], ["Ga", 0.3333, 1.0, 0.1641], ["Ga", 0.1667, 0.1667, 0.1641], ["Ga", 0.3333, 0.5, 0.1641], ["Ga", 0.5, 0.8333, 0.1641], ["Ga", 0.5, 0.3333, 0.1641], ["Ga", 0.6667, 0.6667, 0.1641], ["Ga", 0.8333, 1.0, 0.1641], ["Ga", 0.6667, 0.1667, 0.1641], ["Ga", 0.8333, 0.5, 0.1641], ["Ga", 0.0, 0.8333, 0.1641], ["Ga", 1.0, 0.3333, 0.1641], ["N", 0.0, 0.5, 0.1775], ["N", 0.1667, 0.8333, 0.1775], ["N", 0.0, 0.0, 0.1775], ["N", 0.1667, 0.3333, 0.1775], ["N", 0.3333, 0.6667, 0.1775], ["N", 0.3333, 0.1667, 0.1775], ["N", 0.5, 0.5, 0.1775], ["N", 0.6667, 0.8333, 0.1775], ["N", 0.5, 0.0, 0.1775], ["N", 0.6667, 0.3333, 0.1775], ["N", 0.8333, 0.6667, 0.1775], ["N", 0.8333, 0.1667, 0.1775], ["Ga", 0.0, 0.5, 0.2188], ["Ga", 0.1667, 0.8333, 0.2188], ["Ga", 0.0, 0.0, 0.2188], ["Ga", 0.1667, 0.3333, 0.2188], ["Ga", 0.3333, 0.6667, 0.2188], ["Ga", 0.3333, 0.1667, 0.2188], ["Ga", 0.5, 0.5, 0.2188], ["Ga", 0.6667, 0.8333, 0.2188], ["Ga", 0.5, 0.0, 0.2188], ["Ga", 0.6667, 0.3333, 0.2188], ["Ga", 0.8333, 0.6667, 0.2188], ["Ga", 0.8333, 0.1667, 0.2188], ["N", 0.1667, 0.6667, 0.2322], ["N", 0.3333, 1.0, 0.2322], ["N", 0.1667, 0.1667, 0.2322], ["N", 0.3333, 0.5, 0.2322], ["N", 0.5, 0.8333, 0.2322], ["N", 0.5, 0.3333, 0.2322], ["N", 0.6667, 0.6667, 0.2322], ["N", 0.8333, 1.0, 0.2322], ["N", 0.6667, 0.1667, 0.2322], ["N", 0.8333, 0.5, 0.2322], ["N", 0.0, 0.8333, 0.2322], ["N", 1.0, 0.3333, 0.2322], ["H", 0.3333, 1.0, 0.2537], ["H", 0.1667, 0.1667, 0.2537], ["H", 0.3333, 0.5, 0.2537], ["H", 0.5, 0.8333, 0.2537], ["H", 0.6667, 0.6667, 0.2537], ["H", 0.6667, 0.1667, 0.2537], ["H", 0.8333, 0.5, 0.2537], ["H", 0.0, 0.8333, 0.2537], ["H", 1.0, 0.3333, 0.2537], ["O", 0.6888, 0.5531, 0.9146], ["O", 0.9365, 0.989, 0.8473], ["N", 0.5064, 0.2952, 0.7329], ["Mg", 0.259, 0.9564, 0.7931], ["Mg", 0.3644, 0.5113, 0.6437], ["O", 0.1907, 0.3272, 0.9614], ["Mg", 0.0423, 0.1214, 0.7239], ["O", 0.9493, 0.9265, 0.7416], ["O", 0.1258, 0.0104, 0.7953], ["Mg", 0.2419, 0.2025, 0.7844], ["Si", 0.0233, 0.3577, 0.6428], ["Si", 0.6159, 0.8114, 0.8937], ["O", 0.6779, 0.1657, 0.6875], ["N", 0.4355, 0.1691, 0.7902], ["O", 0.7674, 0.1534, 0.842], ["O", 0.0104, 0.4813, 0.627], ["O", 0.2095, 0.1606, 0.8683], ["Mg", 0.1497, 0.81, 0.8887], ["Mg", 0.0028, 0.8345, 0.9448], ["Si", 0.324, 0.6941, 0.7941], ["Mg", 0.6666, 0.8835, 0.7778], ["Mg", 0.0735, 0.5338, 0.7463], ["O", 0.6587, 0.2066, 0.7564], ["O", 0.678, 0.3492, 0.9615], ["O", 0.9002, 0.1829, 0.7256], ["Si", 0.6363, 0.4632, 0.8471], ["Mg", 0.9922, 0.7997, 0.6448], ["O", 0.7593, 0.9036, 0.6859], ["Mg", 0.4494, 0.6202, 0.8356], ["Mg", 0.4823, 0.8529, 0.9415], ["Mg", 0.7188, 0.0227, 0.7106], ["Mg", 0.3948, 0.1869, 0.8856], ["Si", 0.459, 0.9858, 0.8945], ["Mg", 0.4976, 0.1451, 0.7017], ["N", 0.4508, 0.0326, 0.8604], ["Mg", 0.426, 0.6085, 0.949], ["Mg", 0.6882, 0.6843, 0.9408], ["Si", 0.3262, 0.3128, 0.9506], ["Si", 0.8209, 0.319, 0.8498], ["Mg", 0.8692, 0.304, 0.7009], ["Mg", 0.303, 0.3261, 0.8411], ["O", 0.4832, 0.1247, 0.9143], ["Si", 0.3373, 0.0057, 0.642], ["Mg", 0.3377, 0.0087, 0.945], ["Mg", 0.6077, 0.7114, 0.6999], ["Mg", 0.1158, 0.4209, 0.8001], ["O", 0.8076, 0.6328, 0.6283], ["Mg", 0.4992, 0.4924, 0.8974], ["O", 0.0256, 0.4034, 0.6756], ["O", 0.168, 0.85, 0.9622], ["O", 0.3159, 0.6817, 0.9626], ["O", 0.4967, 0.0106, 0.9634], ["Mg", 0.8131, 0.5165, 0.9417], ["O", 0.7764, 0.7958, 0.7924], ["O", 0.9563, 0.4021, 0.7755], ["Mg", 0.1518, 0.1453, 0.6504], ["Mg", 0.9939, 0.5004, 0.8943], ["O", 0.3389, 0.0218, 0.6762], ["O", 0.7534, 0.5217, 0.7744], ["O", 0.389, 0.0237, 0.7367], ["Mg", 0.8013, 0.7102, 0.7581], ["Mg", 0.8342, 0.2025, 0.7635], ["O", 0.9898, 0.9782, 0.6308], ["O", 0.8941, 0.4788, 0.7178], ["O", 0.6682, 0.3483, 0.628], ["O", 0.6606, 0.4773, 0.6734], ["O", 0.6117, 0.7973, 0.8573], ["O", 0.0331, 0.663, 0.8182], ["N", 0.1624, 0.3339, 0.634], ["Mg", 0.1598, 0.6843, 0.943], ["Mg", 0.8957, 0.8577, 0.7035], ["O", 0.3257, 0.1746, 0.9626], ["O", 0.4604, 0.4615, 0.9626], ["O", 0.1565, 0.2773, 0.8126], ["O", 0.4414, 0.662, 0.6711], ["O", 0.2443, 0.5647, 0.7707], ["Mg", 0.8164, 0.5872, 0.6967], ["O", 0.999, 0.5091, 0.96], ["O", 0.5236, 0.4751, 0.8249], ["O", 0.8374, 0.6802, 0.9628], ["Mg", 0.167, 0.9433, 0.6985], ["N", 0.2591, 0.6192, 0.8253], ["O", 0.98, 0.9828, 0.96], ["N", 0.3208, 0.8501, 0.9121], ["N", 0.6132, 0.9692, 0.8986], ["O", 0.1293, 0.4564, 0.9115], ["Si", 0.3813, 0.3437, 0.7374], ["O", 0.3353, 0.3186, 0.9167], ["Mg", 0.4888, 0.816, 0.644], ["O", 0.2234, 0.2123, 0.7424], ["O", 0.7506, 0.6257, 0.8553], ["Mg", 0.7261, 0.4022, 0.7424], ["Mg", 0.0637, 0.6094, 0.689], ["Mg", 0.811, 0.974, 0.9459], ["Mg", 0.2915, 0.6136, 0.8887], ["Mg", 0.8395, 0.7025, 0.8923], ["O", 0.2052, 0.6663, 0.7181], ["Si", 0.6653, 0.4883, 0.6404], ["O", 0.7396, 0.6712, 0.7197], ["O", 0.3162, 0.1373, 0.63], ["Si", 0.041, 0.0423, 0.8745], ["N", 0.7086, 0.3686, 0.8335], ["N", 0.4807, 0.6699, 0.9087], ["O", 0.3296, 0.4723, 0.8676], ["Mg", 0.8236, 0.1529, 0.9013], ["Mg", 0.1824, 0.3227, 0.8937], ["O", 0.3155, 0.825, 0.7816], ["N", 0.6228, 0.8018, 0.9602], ["N", 0.5904, 0.9091, 0.7412], ["Si", 0.1021, 0.5924, 0.8372], ["N", 0.4851, 0.0045, 0.632], ["Mg", 0.7893, 0.7981, 0.8332], ["Mg", 0.6704, 0.181, 0.6464], ["Si", 0.4912, 0.1628, 0.7565], ["N", 0.0017, 0.7559, 0.6851], ["O", 0.3811, 0.4684, 0.7195], ["O", 0.411, 0.4106, 0.7704], ["O", 0.5246, 0.4898, 0.628], ["O", 0.8476, 0.0718, 0.7893], ["Mg", 0.9513, 0.9686, 0.7809], ["Mg", 0.5622, 0.406, 0.7893], ["Mg", 0.4325, 0.5884, 0.7589], ["O", 0.6675, 0.8702, 0.6273], ["O", 0.084, 0.0607, 0.6878], ["Mg", 0.5314, 0.168, 0.827], ["O", 0.7669, 0.8374, 0.9067], ["O", 0.0381, 0.9069, 0.8901], ["O", 0.8253, 0.3237, 0.8851], ["O", 0.1349, 0.647, 0.8701], ["Mg", 0.8754, 0.4927, 0.801], ["O", 0.5206, 0.3667, 0.8706], ["Mg", 0.6075, 0.979, 0.8533], ["Mg", 0.3839, 0.843, 0.7408], ["Mg", 0.6438, 0.1793, 0.9446], ["O", 0.8679, 0.2009, 0.6341], ["Mg", 0.9448, 0.152, 0.8249], ["O", 0.9964, 0.1417, 0.8931], ["Mg", 0.342, 0.6153, 0.7065], ["Mg", 0.8292, 0.9809, 0.6491], ["N", 0.832, 0.1716, 0.9502], ["N", 0.9863, 0.413, 0.8373], ["Mg", 0.0296, 0.3543, 0.9469], ["N", 0.5076, 0.7496, 0.7325], ["O", 0.1907, 0.8645, 0.6301], ["O", 0.9866, 0.6628, 0.9144], ["O", 0.4863, 0.7223, 0.7961]]}, "definitions": "The barrier for holes is the channel's valence edge less the insulator's, and that for electrons is the insulator's conduction edge less the channel's. By our own rule, the glass's valence edge passes over one filled level for every 20 anions, which in oxides usually puts it 0.2 to 0.7 eV under the highest, and with nitrogen can put it further. Its conduction edge passes over up to as many empty levels that are spread over fewer than ten atoms.", "run_times": ["r²SCAN and HSE06 on the channel's crystal (4 atoms): 11 s on 16 vCPUs (Intel Xeon).", "melt, quench and vibrations of the glass with PET-MAD, 6 runs (134 atoms): 1,095 to 1,670 s each on 4 vCPUs (Intel Xeon).", "r²SCAN relaxation of the glass in the DFT code, 6 runs (134 atoms): 159 to 777 s each on 16 vCPUs (AMD EPYC, Intel Xeon).", "levels of the glass in the DFT code, once with HSE06 and twice with dielectric-dependent PBE0, 6 runs (134 atoms): 255 to 763 s each on 16 vCPUs (AMD EPYC, Intel Xeon).", "melt and quench of the insulator on the channel with PET-MAD, 10 runs (314 atoms): 781 to 4,268 s each on 16 vCPUs (AMD EPYC, Intel Xeon).", "r²SCAN relaxation of the stack in the DFT code, 10 runs (404 atoms): 307 to 988 s each on 16 vCPUs (AMD EPYC, Intel Xeon)."]}